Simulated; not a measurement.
{"material": "amorphous SiO₂/largely crystalline HfO₂ with an oxide layer of 50% Tl and 50% Y", "family": "dipole layers between amorphous silica and largely crystalline hafnia", "design": {"dopant": "Y", "codopant": "Tl", "share": 50}, "added_cations_1e14_per_cm2": {"Tl": 3.63, "Y": 3.63}, "method": "Learned potentials made this structure. NEP89 quenched the two films, and PET-MAD relaxed them, and then, with every mass set to 25 u, melted the middle of the stack at 5000 K, held it at 3200 K for 4.5 ps, cooled it to 1400 K in 9 ps and then to 100 K, and relaxed it. r²SCAN at 500 eV (PAW, Γ point, dipole correction) then relaxed it for up to 12 steps, towards 0.12 eV/Å. Atoms tagged 0 stayed where the potentials put them, and those tagged 2 moved as one body. The undoped stacks' and crystalline oxides' values were calculated beforehand in the DFT code, with the same PAW files. A threshold shift is the vacuum step of a blank, which is the same stack with a layer of HfO₂, less this stack's.", "check_against_measurements": "This method missed its check: for six elements, differences between mean shifts were 0.32 V off, where 0.25 was allowed and predicting no change gives 0.44. That supports a large change's direction, and not its size. The other quantities are unchecked. No measured shift was compared for Tl. Measured with Y alone, in other stacks: −0.14 V for 0.1 nm of its oxide, and −0.22 V for 0.7 nm (Zheng et al., IEEE Transactions on Electron Devices, 2022).", "limits": "There is no silicon channel, gate metal or fixed charge, and the layer was put at the interface by hand. The potentials have no explicit long-range electrostatics. PET-MAD's energies favour large dipoles more than r²SCAN's do, so it probably exaggerates differences between layers. The slab's free faces can set its gap. The melt's height is fixed by an assumed volume for each oxide, which the added thickness mostly repeats.", "note": "This is one small glass. Its step scatters from glass to glass by 0.6 to 1.2 V, depending on the layer, so only the mean of many is a prediction. A state's shares are as the DFT code divides it among the atoms, and another division would give other shares.", "zero_of_the_shifts": "The blank only adds HfO₂ to HfO₂, which should shift nothing, yet its vacuum step lies 0.26 ± 0.05 V from that of the stack with no layer, for an unknown cause. So the zero of these shifts is unsure by about that much, and those from the blank were mostly more negative than the measured ones.", "threshold_shift_of_all_cells_V": {"mean": -0.823, "standard_error": 0.08, "cells": 124, "mean_from_the_stack_with_no_layer": -0.56}, "r2SCAN": {"vacuum_step_hafnia_less_silica_eV": -1.19, "slab_gap_eV": 3.548, "highest_filled_state_shares": {"Si": 0.0, "O": 0.94, "Hf": 0.05, "Tl": 0.0, "Y": 0.0}, "lowest_empty_state_shares": {"Si": 0.0, "O": 0.44, "Hf": 0.56, "Tl": 0.01, "Y": 0.0}, "threshold_shift_V": 0.03, "largest_force_left_eV_per_angstrom": 0.21, "dopants": {"Tl": {"effective_coordination_number": 4.23, "oxygen_bond_angstrom": 2.742, "share_of_its_oxygens_on_Si": 0.33, "share_of_its_oxygens_on_Hf": 0.67}, "Y": {"effective_coordination_number": 4.56, "oxygen_bond_angstrom": 2.213, "share_of_its_oxygens_on_Si": 0.25, "share_of_its_oxygens_on_Hf": 0.75}}, "Si_O_Si_bridges": 46, "oxygens_on_one_Si": 4, "O_O_bonds": 0}, "structure_from_the_learned_potentials": {"cell_angstrom": [10.5, 10.5, 30.0], "elements": "Si Si O O Si O Si O Si Si O O O O O O Si O O Si O O Si O O O O O Si O O O O Si O O Si Si O O Si O Si Si O O Si Si O O O O O O Si O O O O O O O Si O O Si O Si Si O O Si O O O O O O Hf O Hf O O O Hf O O O O O O O Hf O O Hf O O O Hf O Hf Hf Hf Hf O Hf O Hf Hf O Hf O O O O O Hf O O Hf Hf O O Hf Hf O O O O O O O O O Hf Hf O O O Hf O Hf Hf O Tl Y Tl O O Y Y O Tl Tl O Y O O O", "tags": "0101000011100001110111100100111111100110000111000101011000111001111011102221111221112111112212221111212212212112212121122121211112111222112111121111111111111111", "positions_angstrom": [[4.026, 0.804, 6.422], [7.982, 3.796, 12.039], [7.85, 9.579, 5.575], [7.941, 6.853, 9.959], [6.425, 9.243, 6.333], [7.815, 1.216, 8.789], [9.622, 6.257, 6.251], [5.628, 2.714, 9.069], [4.743, 7.833, 11.315], [2.766, 2.466, 10.989], [1.173, 5.573, 11.985], [0.784, 2.546, 5.731], [5.471, 4.987, 5.782], [0.204, 5.222, 5.55], [9.85, 6.064, 7.869], [5.504, 7.752, 9.868], [6.934, 2.097, 9.827], [1.765, 9.901, 9.769], [6.724, 6.075, 7.843], [6.464, 6.509, 9.374], [10.412, 4.383, 10.005], [3.715, 3.729, 10.584], [0.405, 4.194, 11.541], [9.876, 7.841, 5.904], [8.093, 5.905, 5.741], [4.271, 9.301, 11.815], [2.8, 4.302, 5.67], [1.184, 4.244, 7.743], [7.237, 6.76, 12.921], [6.479, 1.142, 11.047], [1.515, 6.321, 9.501], [2.232, 1.964, 9.56], [7.162, 2.756, 12.977], [4.756, 4.047, 9.369], [5.718, 5.199, 9.971], [3.598, 0.368, 7.955], [8.024, 10.09, 8.699], [1.946, 6.686, 11.043], [5.767, 7.298, 12.469], [4.524, 2.376, 6.265], [1.084, 0.961, 6.034], [5.212, 10.276, 5.949], [9.383, 9.387, 6.145], [8.606, 8.127, 10.732], [9.588, 3.793, 12.409], [3.491, 1.324, 11.841], [1.238, 4.073, 6.131], [2.177, 0.593, 8.744], [4.113, 4.438, 7.922], [5.516, 0.626, 13.359], [6.049, 7.687, 5.935], [3.565, 6.697, 11.205], [2.629, 0.649, 5.553], [7.941, 9.5, 10.193], [6.879, 1.151, 12.63], [6.734, 9.429, 7.935], [9.28, 9.691, 7.75], [1.032, 0.646, 7.621], [7.806, 3.307, 10.496], [1.479, 3.015, 11.821], [0.392, 10.458, 12.045], [10.432, 10.447, 5.452], [4.257, 4.004, 6.365], [8.134, 0.348, 13.147], [7.441, 5.274, 12.316], [0.829, 9.352, 11.004], [10.141, 8.386, 10.369], [0.467, 5.274, 8.763], [4.04, 0.117, 12.806], [1.642, 8.123, 11.709], [3.15, 10.404, 14.109], [6.55, 6.152, 6.248], [5.556, 9.808, 23.736], [8.022, 8.389, 22.393], [3.006, 9.932, 23.849], [3.651, 7.918, 15.883], [0.951, 8.623, 17.41], [1.673, 10.067, 20.165], [9.755, 9.769, 17.087], [0.029, 9.96, 23.892], [9.858, 1.386, 23.539], [4.629, 6.45, 19.125], [0.31, 8.219, 21.811], [8.676, 0.688, 16.03], [9.625, 4.723, 23.406], [5.384, 5.108, 21.671], [9.449, 3.522, 19.874], [7.351, 0.162, 20.303], [7.618, 2.09, 18.527], [0.35, 4.826, 21.745], [3.117, 6.59, 23.777], [8.046, 4.537, 22.222], [5.928, 1.773, 19.85], [0.621, 3.048, 23.686], [8.49, 6.415, 23.867], [6.777, 9.994, 22.166], [7.34, 2.674, 21.01], [7.906, 5.511, 18.11], [4.037, 2.607, 20.113], [3.424, 6.488, 17.237], [5.585, 1.333, 21.93], [4.843, 8.525, 19.494], [4.261, 8.272, 23.287], [1.951, 3.044, 22.16], [8.308, 7.477, 18.726], [2.774, 8.299, 21.873], [1.662, 9.995, 22.243], [7.579, 6.449, 20.445], [4.313, 1.086, 23.54], [8.987, 1.455, 19.986], [0.15, 3.874, 17.651], [9.683, 8.064, 23.444], [0.43, 6.475, 23.748], [5.423, 8.418, 21.502], [2.851, 4.837, 21.932], [0.031, 1.17, 21.719], [5.838, 1.776, 24.548], [4.153, 4.712, 19.919], [8.609, 8.145, 16.801], [8.708, 2.995, 24.248], [6.987, 6.364, 22.349], [0.659, 4.709, 19.448], [8.096, 0.905, 22.818], [3.09, 8.33, 18.525], [4.38, 4.973, 23.441], [7.67, 4.456, 19.885], [1.872, 6.422, 20.146], [2.055, 5.557, 16.052], [6.472, 8.384, 18.484], [3.537, 3.05, 23.61], [4.561, 0.143, 19.444], [1.536, 2.835, 20.167], [2.66, 4.613, 18.482], [5.609, 6.802, 23.724], [2.791, 1.181, 22.018], [1.744, 6.499, 22.179], [9.276, 2.482, 16.841], [2.587, 1.307, 17.473], [6.069, 4.328, 24.228], [5.852, 3.898, 19.182], [2.693, 1.205, 19.439], [9.576, 9.041, 19.152], [1.027, 8.188, 19.349], [6.898, 2.842, 23.308], [4.845, 5.368, 16.441], [6.452, 8.963, 15.493], [2.518, 9.754, 16.117], [3.714, 5.867, 14.091], [7.804, 3.452, 15.934], [0.251, 2.418, 15.434], [6.947, 5.356, 16.225], [10.107, 0.77, 13.928], [8.352, 7.795, 12.31], [6.126, 1.719, 16.119], [0.1, 6.943, 15.093], [7.296, 6.695, 14.516], [1.895, 3.434, 16.57], [10.027, 1.045, 18.317], [0.422, 9.873, 15.361], [10.183, 6.5, 19.062]]}, "structure_after_r2SCAN": {"cell_angstrom": [10.5, 10.5, 30.0], "elements": "Si Si O O Si O Si O Si Si O O O O O O Si O O Si O O Si O O O O O Si O O O O Si O O Si Si O O Si O Si Si O O Si Si O O O O O O Si O O O O O O O Si O O Si O Si Si O O Si O O O O O O Hf O Hf O O O Hf O O O O O O O Hf O O Hf O O O Hf O Hf Hf Hf Hf O Hf O Hf Hf O Hf O O O O O Hf O O Hf Hf O O Hf Hf O O O O O O O O O Hf Hf O O O Hf O Hf Hf O Tl Y Tl O O Y Y O Tl Tl O Y O O O", "tags": "0101000011100001110111100100111111100110000111000101011000111001111011102221111221112111112212221111212212212112212121122121211112111222112111121111111111111111", "positions_angstrom": [[4.026, 0.804, 6.422], [7.967, 3.803, 12.014], [7.85, 9.579, 5.575], [7.892, 6.823, 9.959], [6.425, 9.243, 6.333], [7.815, 1.216, 8.789], [9.622, 6.257, 6.251], [5.628, 2.714, 9.069], [4.762, 7.847, 11.262], [2.733, 2.437, 11.026], [1.207, 5.549, 11.991], [0.784, 2.546, 5.731], [5.471, 4.987, 5.782], [0.204, 5.222, 5.55], [9.85, 6.064, 7.869], [5.446, 7.738, 9.78], [6.93, 2.093, 9.824], [1.826, 9.799, 9.652], [6.724, 6.075, 7.843], [6.424, 6.492, 9.36], [10.4, 4.398, 10.007], [3.699, 3.681, 10.583], [0.39, 4.196, 11.541], [9.876, 7.841, 5.904], [8.093, 5.905, 5.741], [4.293, 9.328, 11.702], [2.8, 4.302, 5.67], [1.184, 4.244, 7.743], [7.291, 6.805, 12.861], [6.455, 1.141, 11.033], [1.574, 6.264, 9.496], [2.188, 1.92, 9.61], [7.115, 2.772, 12.937], [4.738, 4.027, 9.37], [5.684, 5.187, 9.977], [3.598, 0.368, 7.955], [8.024, 10.09, 8.699], [1.989, 6.641, 11.038], [5.853, 7.37, 12.363], [4.524, 2.376, 6.265], [1.084, 0.961, 6.034], [5.212, 10.276, 5.949], [9.383, 9.387, 6.145], [8.645, 8.079, 10.659], [9.561, 3.877, 12.411], [3.424, 1.312, 11.925], [1.238, 4.073, 6.131], [2.177, 0.593, 8.744], [4.113, 4.438, 7.922], [5.491, 0.635, 13.351], [6.049, 7.687, 5.935], [3.6, 6.68, 11.254], [2.629, 0.649, 5.553], [7.992, 9.477, 10.183], [6.856, 1.151, 12.619], [6.734, 9.429, 7.935], [9.28, 9.691, 7.75], [1.032, 0.646, 7.621], [7.813, 3.304, 10.477], [1.448, 3.012, 11.829], [0.316, 10.364, 11.788], [10.432, 10.447, 5.452], [4.257, 4.004, 6.365], [8.107, 0.331, 13.085], [7.402, 5.274, 12.314], [0.83, 9.244, 10.814], [10.167, 8.246, 10.183], [0.467, 5.274, 8.763], [4.057, 0.056, 12.783], [1.633, 8.091, 11.629], [3.202, 10.151, 14.063], [6.55, 6.152, 6.248], [5.824, 8.938, 23.449], [8.29, 7.518, 22.106], [3.274, 9.061, 23.562], [3.572, 6.989, 15.455], [1.166, 7.749, 17.123], [1.973, 9.182, 19.886], [9.978, 8.937, 16.865], [0.297, 9.089, 23.605], [10.126, 0.515, 23.252], [4.91, 5.581, 18.81], [0.583, 7.339, 21.53], [8.83, -0.157, 15.866], [9.893, 3.852, 23.119], [5.646, 4.241, 21.378], [9.695, 2.703, 19.6], [7.628, -0.663, 20.015], [7.859, 1.359, 18.266], [0.621, 3.96, 21.463], [3.386, 5.719, 23.49], [8.314, 3.666, 21.935], [6.171, 0.925, 19.571], [0.89, 2.178, 23.399], [8.759, 5.544, 23.58], [7.046, 9.123, 21.879], [7.573, 1.833, 20.724], [8.2, 4.736, 17.866], [4.289, 1.764, 19.864], [3.801, 5.567, 16.841], [5.854, 0.462, 21.643], [5.08, 7.644, 19.217], [4.529, 7.401, 23.0], [2.219, 2.174, 21.873], [8.605, 6.668, 18.569], [3.042, 7.428, 21.586], [1.93, 9.124, 21.956], [7.838, 5.59, 20.179], [4.581, 0.215, 23.253], [9.253, 0.639, 19.752], [0.362, 3.05, 17.355], [9.951, 7.194, 23.157], [0.699, 5.604, 23.461], [5.678, 7.559, 21.214], [3.119, 3.966, 21.645], [0.298, 0.33, 21.427], [6.107, 0.905, 24.261], [4.35, 3.882, 19.639], [8.835, 7.272, 16.632], [8.976, 2.124, 23.961], [7.255, 5.493, 22.062], [0.914, 3.838, 19.134], [8.365, 0.034, 22.531], [3.371, 7.431, 18.148], [4.648, 4.102, 23.154], [7.886, 3.607, 19.555], [2.2, 5.527, 19.858], [2.621, 4.432, 15.618], [6.747, 7.575, 18.296], [3.805, 2.179, 23.324], [4.812, -0.716, 19.156], [1.805, 1.998, 19.873], [2.943, 3.763, 18.124], [5.878, 5.931, 23.437], [3.059, 0.31, 21.732], [2.012, 5.628, 21.892], [9.336, 1.718, 16.624], [2.759, 0.43, 17.246], [6.337, 3.457, 23.941], [6.052, 3.051, 18.866], [2.961, 0.339, 19.189], [9.896, 8.207, 18.941], [1.343, 7.306, 19.044], [7.166, 1.972, 23.021], [5.464, 4.815, 16.078], [6.638, 8.916, 15.653], [2.695, 8.947, 15.838], [4.207, 5.102, 13.602], [8.022, 2.921, 15.75], [0.299, 1.637, 15.177], [7.575, 5.071, 15.865], [10.124, 0.055, 13.818], [8.481, 7.762, 12.25], [5.767, 2.218, 16.148], [0.692, 5.955, 15.043], [7.332, 6.749, 14.44], [2.062, 2.417, 16.231], [10.23, 0.228, 18.075], [0.601, 9.097, 15.152], [10.494, 5.668, 18.793]]}, "run_times": ["melt and quench of 2 cells with the learned potential PET-MAD, 64 runs (160 atoms): 2,143 to 5,660 s each on 4 vCPUs (AMD EPYC, Intel Xeon).", "r²SCAN relaxation, 124 runs (160 atoms): 97 to 1,588 s each on 16 vCPUs (AMD EPYC, Intel Xeon).", "HSE06 single point, 4 runs (160 atoms): 531 to 1,010 s each on 16 vCPUs (AMD EPYC, Intel Xeon)."]}